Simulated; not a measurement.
{"formula": "Tl2HgI2Br2", "space_group": "Ama2", "property": "orbital make-up of the electronic states", "method": {"name": "r²SCAN+rVV10, with Löwdin's projections of the states", "program": "our DFT code", "known_error": "In our tests on 61 crystals, our DFT code and VASP agreed within 0.05 eV on a centre and 1 point on a share nine times in ten, but another choice of orbitals often changes a share by 10 to 60% of itself, and typically moves a centre by 0.1 eV, or by 0.3 for an early metal's d and 0.7 for a metal's p."}, "notes": ["Our DFT code projects the states on free atoms' orbitals, made orthogonal by Löwdin's method, and our own script averages over energy, so counts and shares are approximate.", "A shell's centre is the mean energy of the middle 80% of its filled states, over all its element's atoms, and its marks are the means around their 10% and 90% points. Its count includes its share of the bonds, so a formally empty shell has one too.", "Energies are from the valence-band top, and states are counted down to −17 eV. A shell may have gaps between its marks, so its centre is a mean and needn't be a level. Weight in a distant band can pull a mark far out, and the centre too.", "The shares of the highest filled and the lowest empty state are means over any states that are degenerate with them. Those within 0.3 eV can differ, since a flatter band nearby can outweigh that state.", "These states are calculated without spin–orbit coupling, which would split Br 4p, Hg 5d, I 5p and Tl 6p.", "The remaining notes are on the crystal's structure and ground state.", "Without spin–orbit coupling, the gap in r²SCAN+rVV10 of a halide of Tl or Pb is typically about 10% too narrow.", "With spin–orbit coupling a gap in r²SCAN+rVV10 is usually too narrow, so it needn't be nearer the real one than the gap without."], "caution": "Some of these results are doubtful; see the notes after them.", "values": {"filled_shells": {"Tl 6s": {"electrons_per_atom": 2.0, "centre_eV": -3.85, "lower_mark_eV": -5.1, "upper_mark_eV": -0.6}, "Tl 6p": {"electrons_per_atom": 0.9, "centre_eV": null, "lower_mark_eV": null, "upper_mark_eV": -1.1}, "Hg 5d": {"electrons_per_atom": 10.0, "centre_eV": -6.18, "lower_mark_eV": -6.3, "upper_mark_eV": -5.1}, "I 5p": {"electrons_per_atom": 5.3, "centre_eV": -1.47, "lower_mark_eV": -4.0, "upper_mark_eV": -0.5}, "Br 4p": {"electrons_per_atom": 5.5, "centre_eV": -1.84, "lower_mark_eV": -4.1, "upper_mark_eV": -0.8}}, "shares_within_0.3_eV_of_the_valence_band_top_percent": {"I 5p": 56, "Tl 6s": 22, "Br 4p": 19, "Hg 5d": 1, "Tl 6p": 1, "the rest": 1}, "shares_within_0.3_eV_of_the_conduction_band_bottom_percent": {"I 5p": 24, "Br 4p": 14, "Tl 6p": 11, "the rest": 50}, "shares_of_the_highest_filled_state_percent": {"I 5p": 43, "Tl 6s": 30, "Br 4p": 24, "Tl 6p": 1, "Hg 5d": 1, "the rest": 1}, "shares_of_the_lowest_empty_state_percent": {"I 5p": 21, "Tl 6p": 16, "Br 4p": 11, "the rest": 51}}, "structure": {"cell": {"a": 11.389, "b": 10.809, "c": 8.17}, "sites": [["Tl", "4a", 0, 0, 0], ["Tl", "4b", 0.25, 0.2177, 0.4558], ["Hg", "4b", 0.25, 0.2879, 0.9756], ["I", "8c", 0.0388, 0.3026, 0.1416], ["Br", "4b", 0.25, 0.0722, 0.803], ["Br", "4b", 0.25, 0.4628, 0.7387]], "relaxed_in": "r²SCAN+rVV10", "starting_structure": "a calculated one, made by putting other elements into a structure from the Materials Project or the Crystallography Open Database and relaxing it with the learned potential PET-OMat"}, "ground_state": {"method": "r²SCAN+rVV10", "program": "our DFT code", "energy_above_hull_meV_per_atom": 18, "magnetic_order": "none"}, "notes_on_the_results": {"notes": ["Part of Tl 6p lies far down, among the s bands, which pull its lower mark down to −13.3 eV, and can pull its centre too, which comes out at −3.97 eV, so neither is given as a value.", "The rest of the states lies in shells that aren't named, such as most elements' outer s, or in no orbital, as between the atoms. At the conduction-band bottom it is so large that the named shells are a poor description. Most metals' empty p shells aren't projected on, so their neighbours' counts and shares take in part of that weight."]}, "run_times": {"this_property": ["Our DFT code, r²SCAN+rVV10 single point with density of states (14 atoms, 48 k-points, 405-point k-mesh for the density of states): 98 s on 16 vCPUs (Intel Xeon)."]}}